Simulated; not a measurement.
{"formula": "C16H12CoN2O4", "space_group": "Cc", "property": "band gap", "method": {"name": "HSE06, without phonons or spin–orbit coupling", "program": "dft", "known_error": "In our tests on 44 magnetic insulators of 3d metals, HSE06 missed the measured gap, mostly an edge of absorption, by 0.7 eV on average, and was usually too wide."}, "notes": ["The least direct gap is taken within one spin.", "HSE06's band edges were sought on its k-mesh, at points where the ground state's bands lie at or near their edges, and where its own levels pointed to a narrower gap. So a place that symmetry doesn't fix is usually taken from those bands, and is only rough.", "Excitations within a partly filled d shell can absorb light far below this gap.", "Coordinates of k are in the reciprocal axes of the conventional cell.", "The remaining notes are on the crystal's structure and ground state.", "r²SCAN+rVV10 can choose the wrong magnetic order, or give one to a crystal that really has none."], "caution": "The crystal's structure or ground state is in some doubt; see the notes after the results.", "structure": {"cell": {"a": 9.818, "b": 22.293, "c": 8.709, "beta": 129.34}, "sites": [["N", "4a", 0.0053, 0.0535, -0.0133], ["N", "4a", 0.1777, 0.3644, 0.2995], ["H", "4a", 0.0232, 0.473, 0.219], ["H", "4a", 0.1038, 0.2874, 0.8015], ["H", "4a", 0.0841, 0.3009, 0.0786], ["H", "4a", 0.1145, 0.088, 0.6558], ["H", "4a", 0.119, 0.1315, 0.148], ["H", "4a", 0.1585, 0.3579, 0.6715], ["H", "4a", 0.2547, 0.4232, 0.5258], ["H", "4a", 0.3322, 0.0797, 0.4698], ["H", "4a", 0.3373, 0.0918, 0.0136], ["H", "4a", 0.4081, 0.4717, 0.8477], ["H", "4a", 0.4528, 0.2966, 0.9469], ["H", "4a", 0.4808, 0.2688, 0.703], ["Co", "4a", 0.3198, 0.4027, 0.2336], ["C", "4a", 0.0156, 0.244, 0.5337], ["C", "4a", 0.0436, 0.2484, 0.7054], ["C", "4a", 0.041, 0.2732, 0.2805], ["C", "4a", 0.0651, 0.2874, 0.453], ["C", "4a", 0.0955, 0.4429, 0.882], ["C", "4a", 0.0985, 0.3121, 0.2091], ["C", "4a", 0.1223, 0.0394, 0.6609], ["C", "4a", 0.1232, 0.0829, 0.1592], ["C", "4a", 0.1412, 0.3433, 0.5413], ["C", "4a", 0.1955, 0.3797, 0.4613], ["C", "4a", 0.244, -0.0095, 0.3409], ["C", "4a", 0.2416, 0.0534, 0.3365], ["C", "4a", 0.361, 0.0438, 0.0228], ["C", "4a", 0.4887, 0.3003, 0.2716], ["C", "4a", 0.4912, 0.0203, 0.2004], ["C", "4a", 0.5059, 0.5067, 0.4894], ["O", "4a", 0.0672, 0.3884, 0.8803], ["O", "4a", 0.2174, 0.4705, 0.045], ["O", "4a", 0.422, 0.3475, 0.1603], ["O", "4a", 0.5057, 0.2944, 0.4248]], "relaxed_in": "r²SCAN+rVV10", "starting_structure": "a measured one from the Crystallography Open Database"}, "values": {"band_gap_eV": 2.96, "gap_type": "indirect", "valence_top_at": "near k = (0.2, 1, 0.18)", "conduction_bottom_at": "Γ", "least_direct_gap_eV": 2.99, "least_direct_gap_at": "Γ"}, "ground_state": {"method": "r²SCAN+rVV10", "program": "dft", "energy_above_hull_meV_per_atom": 224, "band_gap_eV": 1.25, "magnetic_order": "ferromagnetic", "kind_of_order_is_decided_in_this_method": false}, "notes_on_the_results": {"notes": ["Both edges belong to the minority spin.", "The remaining notes are on the crystal's structure and ground state.", "The crystal's relaxation moved far from the starting structure.", "Its volume ends 7% smaller and its cell's a ends 16% shorter than in the measured structure from which it began.", "The magnetic order is undecided, since the lowest states are too close to rank with confidence.", "The gap depends on the order: in r²SCAN+rVV10 and on the same k-points, another state, with opposed spins and no net moment, has a gap that is 0.17 eV wider."]}, "run_times": {"this_property": ["HSE06 single point with band energies (70 atoms, 12 k-points, bands at 6 k-points, spin-polarised): 1.8 min on 32 vCPUs (AMD EPYC)."]}}